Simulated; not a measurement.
{"formula": "SbSI", "space_group": "Pnma", "property": "relaxed structure and ground state", "method": {"name": "vdW-DF3-opt2", "program": "VASP 6.6.1", "in_general": "The crystal is relaxed with density functional theory in VASP, a plane-wave PAW code, using vdW-DF3-opt2, a nonlocal van der Waals functional, with spin. DFT starts from a learned potential's guess (PET-MAD or PET-OMat) where that lies near the starting structure, and from the starting structure too where the guess goes far. A few collinear magnetic orders are tried wherever a moment survives, and the relaxation keeps the starting symmetry unless such an order lowers it. All this is at 0 K, for perfectly ordered crystals, without zero-point energy, spin–orbit coupling or a Hubbard U. VASP gives the energies, forces and stresses, and our own optimiser moves the atoms and the cell, with the stress corrected for the finite cutoff.", "caveats": ["Spin–orbit coupling, which is left out, may narrow this gap. In our tests on 207 iodides, pooled over methods from PBE and r²SCAN to hybrids and G₀W₀, it took 0.2 eV off the gap in the median, and up to 0.5."]}, "structure": {"cell": {"a": 8.512, "b": 4.083, "c": 10.179}, "sites": [["Sb", "4c", 0.124, 0.25, 0.1235], ["S", "4c", 0.3428, 0.25, 0.452], ["I", "4c", 0.0096, 0.25, 0.6706]], "relaxed_in": "vdW-DF3-opt2", "starting_structure": "a measured one from the Crystallography Open Database", "before_relaxation": {"space_group": "Pnma", "cell": {"a": 8.52, "b": 4.1, "c": 10.13}, "sites": [["Sb", "4c", 0.1189, 0.25, 0.1243], ["S", "4c", 0.3404, 0.25, 0.4502], ["I", "4c", 0.008, 0.25, 0.6724]]}}, "values": {"volume_Å3_per_atom": 29.48, "density_g_per_cm3": 5.27, "formation_energy_eV_per_atom": -0.357, "band_gap_eV": 1.49, "least_direct_gap_eV": 1.56, "magnetic_order": "none"}, "measured": ["Measured at an unlisted temperature: a = 8.520 Å, b = 4.100 Å and c = 10.130 Å (Kikuchi et al., Journal of the Physical Society of Japan 23, 337, 1967; COD 1537520). The relaxed volume is the same. In the measured cell, the relaxed fractional coordinates put every atom within 0.05 Å of its measured place."], "notes_on_the_results": {"notes": ["Relaxed SbSI: space group Pnma, 12 atoms in the primitive cell, 29.48 Å³ per atom, 5.27 g/cm³", "Neighbours: Sb has 3 S (1 at 2.51 and 2 at 2.70 Å) and 4 I (2 at 3.14 and 2 at 3.76 Å) [1 more S at 3.83 Å]. S has 3 Sb (1 at 2.51 and 2 at 2.70 Å). I has 4 Sb (2 at 3.14 and 2 at 3.76 Å, the nearest two 81° apart). The shortest Sb–Sb distance is 3.87 Å.", "The strongest bonds, judged by their lengths, form chains, and the shortest contact between those is S–I at 3.60 Å.", "Formation energy: −0.357 eV per atom, from rhombohedral Sb (space group R-3m), orthorhombic S₈ (space group Fddd) and solid I₂ (space group Cmce).", "Magnetism: no moments survive from a start with parallel spins.", "Band gap (vdW-DF3-opt2): 1.49 eV, indirect, from a point near k = (0.01, 0.21, 0) to a point near k = (0.33, 0, 0.44). The least direct gap is 1.56 eV, at a point near k = (0.24, 0, 0.41). Spin–orbit coupling, which is left out, may narrow this gap. In our tests on 207 iodides, pooled over methods from PBE and r²SCAN to hybrids and G₀W₀, it took 0.2 eV off the gap in the median, and up to 0.5. Here k is in the reciprocal axes of the conventional cell."]}, "run_times": {"this_calculation": ["VASP, vdW-DF3-opt2 single point (12 atoms, 16 k-points, spin-polarised, light settings): 73 s on 16 vCPUs (Intel Xeon).", "The learned potential PET-OMat, finite-difference Hessian to precondition DFT's relaxation, 2 runs (12 atoms): 8 s each on 4 vCPUs (AMD EPYC).", "VASP, vdW-DF3-opt2 relaxation, 2 runs (12 atoms): 3.0 min (72 k-points, 3 steps) and 4.8 min (16 k-points, 7 steps) on 16 vCPUs (AMD EPYC).", "VASP, vdW-DF3-opt2 single point with band energies (12 atoms, 36 k-points, bands at 200 k-points): 5.5 min on 16 vCPUs (AMD EPYC).", "Together these used 3.9 vCPU-hours."]}}